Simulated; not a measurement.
{"subject": "A step of wet etching: the Si–O bond of Si(OH)₃–OH, attacked in water by F⁻, with 6 further water molecules", "context": "The molecule can be a dissolved product of etching. The etchant is met in ammonium fluoride and buffered HF. Clusters and etchants are crossed systematically, so this needn't be a workable etch, and one step's rate isn't a film's etch rate.", "cluster_smiles": "O[Si:1](O)(O)[OH:2]", "etchant_smiles": "[F-:3]", "numbered_atoms": "1 is the centre, 2 leaves it, and 3 or an atom like it attacks. Protons on N, O, S and halogens are free to move, so the names are of the starting forms.", "total_charge": -1, "method": {"search": "A learned potential (OrbMol-v2), with a correction for the solvent that we fitted to DFT, searched at random for the complexes, intermediates and saddles, with protons passing directly or by way of the other molecules. It kept only paths on which the named etchant breaks the named bond, though a water may bind the centre too, and which leave the cluster's other bonds whole. So an attack by another of the molecules, on another bond or on a capping group may be faster. Most of that search ran on a quicker network that we taught to copy the potential, which then refined the lowest. All structures are closed shells, so no path by way of radicals, or of the solid's own electrons and holes, was searched.", "structures_and_vibrations": "B3LYP-D4 in PySCF, in a C-PCM continuum of water with SMD's radii (but at least 2 Å for metals), then converged the lowest candidates, followed each saddle downhill to both its ends by relaxations in short steps, and gave the vibrations, by differences of its forces. Its basis is def2-SVP on H to F, and def2-TZVP on heavier atoms without the main groups' f functions, with diffuse functions on N, chalcogens and halogens. Every structure, vibration and energy here is from DFT or beyond. ", "energies": "Final energies are single points by PySCF, in the def2-TZVPD basis with density fitting, in SMD's continuum of water at 25 °C, with SMD18's radii for Br and I and at least 2 Å for each metal. Elements past Kr have def2's scalar-relativistic core potentials, and there is no other relativity, no spin–orbit coupling and no counterpoise correction. The second continuum is C-PCM, with 1.2 times the van der Waals radii (1.32 Å for H, and at least 2.4 Å for metals) and no surface tensions. The values in a vacuum are on the same structures. There most ions with two or more negative charges don't bind their last electrons, which only the basis holds in. CCSD(T) is a composite estimate of its basis limit in a vacuum, with ωB97M-V's solvation energy added: Hartree–Fock in quadruple zeta, MP2's correlation extrapolated from triple and quadruple zeta (both by PySCF), and Psi4's DLPNO-CCSD(T) less its local MP2 in triple zeta, with its normal cut-offs, but for a tight one on pairs and looser ones on triples. The bases are jun-cc-pV(n+d)Z for H, B to F and Al to Cl, cc-pwCVnZ for the d block, and aug-cc-pwCVnZ less its highest diffuse shell for the heavier p block, with core potentials from Cu on. The d block's outer cores and the heavier p block's d shells are correlated, and other cores are frozen. On 14 small reactions of ours, the local approximation was 0.014 eV (0.6% of their mean size) from canonical CCSD(T) on average, and at most 0.04 eV (3%), and bound every complex a little too weakly.", "charges_and_bond_orders": "Charges, Wiberg's bond orders (both in intrinsic atomic orbitals) and frontier levels are ωB97M-V's in SMD. Atoms are numbered by their lines in that point's own structure, and angles are in degrees.", "free_energies": "A free energy adds to each method's energy the zero-point and thermal terms of a rigid rotor and harmonic oscillator, with Grimme's free-rotor entropy for soft modes, at 1 mol/L. Each state is the lowest arrangement that was found for it, with no symmetry number or entropy of conformers, so values are for one bond. Changes of conformer and of hydrogen bonds, the moves of protons away from an intermediate's centre or within the reactants' and products' complexes, and a metal's uptake of water are all taken to be fast.", "barriers_and_rates": "The barrier is the largest rise in free energy along the path, from the separate reactants, their complex, or any intermediate that is reached before that rise's top. B3LYP-D4, with estimated thermal terms, judges which minima off the path are so reached. But where such a minimum seemed deep enough to raise the barrier, and its way in lay within about 30 kJ/mol of that top, ωB97M-V at 25 °C settles it for all methods. Every method's barrier is along the path that is lowest by ωB97M-V, which needn't be its own lowest. Rates are Eyring's, with no tunnelling or recrossing. The continuum is that of pure water at 25 °C at every temperature, which is a rough stand-in for a hot or concentrated bath, and its own entropy is counted in the energy. Bringing molecules together costs a gas's entropy here, so a barrier from the separate reactants probably grows too fast with temperature, by roughly 15 kJ/mol in 100 K, and these rates give no reliable activation energy."}, "known_errors": "These calculations missed their check against measurements, in every method. On 31 measured rates of molecules in water, ωB97M-V's barriers are 13 kJ/mol (17%) off on average, which is over a hundredfold in rate. It orders 49 of 53 clearly different pairs of molecules' rates rightly, but its differences are about as far off as the measured ones are large. Against 19 etch rates of Si, Ge and their compounds, each taken as one site's barrier, it's 27 kJ/mol (30%) off, and orders only 16 of 21 clear pairs rightly, so it doesn't predict selectivities. Its 22 activation energies are 30 kJ/mol (51%) too low on average. No molecule tested an oxidation, fluoride's attack on Si, or any bond of Si or Ge but Si–O, and nothing tested HfO₂, ZrO₂, a low-k film or any III–V compound but AlN. For Si–O bonds, ωB97M-V's barriers are 13 kJ/mol (19%) too high on average for four methylsiloxanes with H₃O⁺ and OH⁻, but 30 (30%) too low against six etch rates of silica. In our own tests, three new searches in place of the one, with an earlier and less thorough way of following them up, moved 102 barriers by 4 kJ/mol (6%) on average, 13 of them by over 10, and by at most 26. Converging and vibrating the structures again in a triple-zeta basis on every atom moved 21 smaller cases' barriers by 1.2 kJ/mol (1.4%) on average, and by at most 4. The forces leave out the grid's response. Adding it, on a finer grid, moved 34 structures' free energies by 0.3 kJ/mol on average (0.4% of a typical barrier), and by at most 3.", "separate_reactants": {"about": "The zero of every level is the cluster alone at 1 mol/L, and the etchant together with its waters at 1 mol/L, each in the continuum. The etchant's waters are arranged as in a further search, for forms with fewer hydrogen bonds, whose softer vibrations lower the free energy. ", "cluster": {"centre": "Si2", "centre's_charge": 1.97, "centre's_neighbours": [{"atoms": "Si2–O5", "group": "OH, which leaves", "length_ang": 1.635, "bond_order": 0.75, "charge": -0.92, "hydrogen_bonds_accepted": 0}, {"atoms": "Si2–O1", "group": "OH", "length_ang": 1.635, "bond_order": 0.75, "charge": -0.92, "hydrogen_bonds_accepted": 0, "angle_from_the_leaving_atom": 114}, {"atoms": "Si2–O3", "group": "OH", "length_ang": 1.635, "bond_order": 0.75, "charge": -0.92, "hydrogen_bonds_accepted": 0, "angle_from_the_leaving_atom": 101}, {"atoms": "Si2–O4", "group": "OH", "length_ang": 1.635, "bond_order": 0.75, "charge": -0.92, "hydrogen_bonds_accepted": 0, "angle_from_the_leaving_atom": 114}], "highest_filled_eV": -11.397, "lowest_empty_eV": 0.559}, "etchant_with_its_waters": {"molecules": "F⁻ + 6 H₂O", "highest_filled_eV": -11.14, "imaginary_modes_counted_as_real_per_cm": ["4i"]}}, "mechanism": "associative: the centre takes a new group, and the bond breaks afterwards", "lowest_path_found": [{"point": "the reactants' complex", "molecules": "SiH₄O₄ + F⁻ + 6 H₂O", "free_energy_at_25_C_kJ_per_mol": {"ωB97M-V": 24.6, "PBE0-D3(BJ)": 11.9, "r²SCAN-D4": 9.9, "LC-ωPBE-D3(BJ)": 27.4, "ωB97M-V in C-PCM": 7.8}, "energy_without_thermal_terms_by_ωB97M-V_kJ_per_mol": -64.5, "centre": "Si2", "centre's_charge": 1.93, "centre's_neighbours": [{"atoms": "Si2–O5", "group": "OH, which leaves", "length_ang": 1.641, "bond_order": 0.74, "charge": -0.92, "hydrogen_bonds_accepted": 0}, {"atoms": "Si2–O1", "group": "OH", "length_ang": 1.635, "bond_order": 0.75, "charge": -0.94, "hydrogen_bonds_accepted": 1, "angle_from_the_leaving_atom": 110}, {"atoms": "Si2–O3", "group": "OH", "length_ang": 1.643, "bond_order": 0.73, "charge": -0.92, "hydrogen_bonds_accepted": 1, "angle_from_the_leaving_atom": 110}, {"atoms": "Si2–O4", "group": "OH", "length_ang": 1.629, "bond_order": 0.77, "charge": -0.95, "hydrogen_bonds_accepted": 0, "angle_from_the_leaving_atom": 104}]}, {"point": "saddle 1", "what": "Between the two ends of its descents, Si2–F6 forms.", "unstable_mode_per_cm": "181i", "that_mode_mostly_changes": ["Si2–F6"], "free_energy_at_25_C_kJ_per_mol": {"ωB97M-V": 50.3, "PBE0-D3(BJ)": 52.5, "r²SCAN-D4": 44.9, "LC-ωPBE-D3(BJ)": 60.2, "ωB97M-V in C-PCM": 40.2}, "energy_without_thermal_terms_by_ωB97M-V_kJ_per_mol": -36.6, "centre": "Si2", "centre's_charge": 1.9, "centre's_neighbours": [{"atoms": "Si2–O5", "group": "OH, which leaves", "length_ang": 1.654, "bond_order": 0.73, "charge": -0.92, "hydrogen_bonds_accepted": 0}, {"atoms": "Si2–O1", "group": "OH", "length_ang": 1.689, "bond_order": 0.64, "charge": -0.9, "hydrogen_bonds_accepted": 1, "angle_from_the_leaving_atom": 99}, {"atoms": "Si2–O3", "group": "OH", "length_ang": 1.631, "bond_order": 0.77, "charge": -0.94, "hydrogen_bonds_accepted": 0, "angle_from_the_leaving_atom": 120}, {"atoms": "Si2–O4", "group": "OH", "length_ang": 1.666, "bond_order": 0.69, "charge": -0.89, "hydrogen_bonds_accepted": 1, "angle_from_the_leaving_atom": 116}, {"atoms": "Si2–F6", "group": "F", "length_ang": 2.228, "bond_order": 0.21, "charge": -0.67, "hydrogen_bonds_accepted": 2, "angle_from_the_leaving_atom": 80}]}, {"point": "intermediate 1", "what": "an adduct", "molecules": "SiH₄O₄F⁻ + 6 H₂O", "free_energy_at_25_C_kJ_per_mol": {"ωB97M-V": 39.5, "PBE0-D3(BJ)": 38.3, "r²SCAN-D4": 32.9, "LC-ωPBE-D3(BJ)": 48.4, "ωB97M-V in C-PCM": 26.7}, "energy_without_thermal_terms_by_ωB97M-V_kJ_per_mol": -58.3, "centre": "Si2", "centre's_charge": 1.91, "centre's_neighbours": [{"atoms": "Si2–O5", "group": "OH, which leaves", "length_ang": 1.735, "bond_order": 0.58, "charge": -0.92, "hydrogen_bonds_accepted": 1}, {"atoms": "Si2–O1", "group": "OH", "length_ang": 1.708, "bond_order": 0.62, "charge": -0.86, "hydrogen_bonds_accepted": 2, "angle_from_the_leaving_atom": 93}, {"atoms": "Si2–O3", "group": "OH", "length_ang": 1.696, "bond_order": 0.67, "charge": -0.9, "hydrogen_bonds_accepted": 1, "angle_from_the_leaving_atom": 91}, {"atoms": "Si2–O4", "group": "OH", "length_ang": 1.682, "bond_order": 0.7, "charge": -0.93, "hydrogen_bonds_accepted": 0, "angle_from_the_leaving_atom": 92}, {"atoms": "Si2–F6", "group": "F", "length_ang": 1.749, "bond_order": 0.47, "charge": -0.67, "hydrogen_bonds_accepted": 0, "angle_from_the_leaving_atom": 179}]}, {"point": "saddle 2", "what": "Between the two ends of its descents, Si2–O5 breaks, H15 moves from O11 to O5 and H25 moves from O4 to O11.", "unstable_mode_per_cm": "172i", "that_mode_mostly_changes": ["Si2–O5", "O11–H15"], "free_energy_at_25_C_kJ_per_mol": {"ωB97M-V": 84.6, "PBE0-D3(BJ)": 79.0, "r²SCAN-D4": 70.9, "LC-ωPBE-D3(BJ)": 90.6, "ωB97M-V in C-PCM": 68.3}, "energy_without_thermal_terms_by_ωB97M-V_kJ_per_mol": 7.1, "centre": "Si2", "centre's_charge": 1.92, "centre's_neighbours": [{"atoms": "Si2–O5", "group": "OH₂, which leaves", "length_ang": 2.118, "bond_order": 0.3, "charge": -0.78, "hydrogen_bonds_accepted": 0}, {"atoms": "Si2–O1", "group": "OH", "length_ang": 1.652, "bond_order": 0.73, "charge": -0.91, "hydrogen_bonds_accepted": 1, "angle_from_the_leaving_atom": 88}, {"atoms": "Si2–O3", "group": "OH", "length_ang": 1.657, "bond_order": 0.73, "charge": -0.92, "hydrogen_bonds_accepted": 0, "angle_from_the_leaving_atom": 84}, {"atoms": "Si2–O4", "group": "OH", "length_ang": 1.653, "bond_order": 0.72, "charge": -0.9, "hydrogen_bonds_accepted": 2, "angle_from_the_leaving_atom": 86}, {"atoms": "Si2–F6", "group": "F", "length_ang": 1.664, "bond_order": 0.53, "charge": -0.64, "hydrogen_bonds_accepted": 0, "angle_from_the_leaving_atom": 177}], "other_changing_bonds": [{"atoms": "O5–H15", "length_ang": 1.069, "bond_order": 0.58}, {"atoms": "O11–H15", "length_ang": 1.417, "bond_order": 0.27}], "other_imaginary_modes_counted_as_real_per_cm": ["9i"]}, {"point": "the products' complex", "molecules": "SiH₂O₃F⁻ + 7 H₂O", "free_energy_at_25_C_kJ_per_mol": {"ωB97M-V": 31.5, "PBE0-D3(BJ)": 19.0, "r²SCAN-D4": 17.5, "LC-ωPBE-D3(BJ)": 36.3, "ωB97M-V in C-PCM": 14.8}, "energy_without_thermal_terms_by_ωB97M-V_kJ_per_mol": -52.1, "centre": "Si2", "centre's_charge": 1.93, "centre's_neighbours": [{"atoms": "Si2–O5", "group": "OH₂, which leaves", "length_ang": 3.694, "bond_order": 0, "charge": -0.81, "hydrogen_bonds_accepted": 1}, {"atoms": "Si2–O1", "group": "OH", "length_ang": 1.638, "bond_order": 0.75, "charge": -0.95, "hydrogen_bonds_accepted": 0}, {"atoms": "Si2–O3", "group": "OH", "length_ang": 1.636, "bond_order": 0.76, "charge": -0.95, "hydrogen_bonds_accepted": 0}, {"atoms": "Si2–O4", "group": "O", "length_ang": 1.589, "bond_order": 0.92, "charge": -1.05, "hydrogen_bonds_accepted": 3}, {"atoms": "Si2–F6", "group": "F", "length_ang": 1.639, "bond_order": 0.58, "charge": -0.61, "hydrogen_bonds_accepted": 0}], "imaginary_modes_counted_as_real_per_cm": ["26i"]}], "barrier": {"at_25_C_kJ_per_mol": {"ωB97M-V": 84.6, "PBE0-D3(BJ)": 79.0, "r²SCAN-D4": 70.9, "LC-ωPBE-D3(BJ)": 90.6, "ωB97M-V in C-PCM": 68.3}, "range_over_the_methods_kJ_per_mol": 22.3, "that_range_as_percent_of_ωB97M-V's_barrier": 26, "by_ωB97M-V_it_runs": "from the separate reactants to saddle 2", "its_parts_by_ωB97M-V_kJ_per_mol": {"energy_in_a_vacuum": -56.6, "the_continuum": 63.7, "zero_point_energy": 12.6, "thermal_enthalpy": -9.4, "minus_T_times_entropy": 74.2}, "the_same_rise_by_the_structures'_B3LYP-D4_kJ_per_mol": 81.0}, "rates": [{"celsius": 25, "barrier_by_ωB97M-V_kJ_per_mol": 84.6, "log10_of_the_rate_per_second_with_1_mol_per_L_of_etchant": {"ωB97M-V": -2.0, "PBE0-D3(BJ)": -1.0, "r²SCAN-D4": 0.4, "LC-ωPBE-D3(BJ)": -3.1, "ωB97M-V in C-PCM": 0.8}, "log10_of_the_dilute_rate_constant_from_the_separate_reactants_by_ωB97M-V_L_per_mol_s": -2.0}, {"celsius": 80, "barrier_by_ωB97M-V_kJ_per_mol": 97.8, "log10_of_the_rate_per_second_with_1_mol_per_L_of_etchant": {"ωB97M-V": -1.6, "PBE0-D3(BJ)": -0.8, "r²SCAN-D4": 0.4, "LC-ωPBE-D3(BJ)": -2.5, "ωB97M-V in C-PCM": 0.8}}], "another_path": {"mechanism": "associative: the centre takes a new group, and the bond breaks afterwards", "points": ["the reactants' complex", "saddle 1", "intermediate 1", {"point": "saddle 3", "what": "Between the two ends of its descents, H15 moves from O9 to O5 and H21 moves from O11 to O9.", "unstable_mode_per_cm": "925i", "that_mode_mostly_changes": ["O11–H21", "O9–H21"], "free_energy_at_25_C_kJ_per_mol": {"ωB97M-V": 84.2, "PBE0-D3(BJ)": 71.6, "r²SCAN-D4": 60.3, "LC-ωPBE-D3(BJ)": 87.4, "ωB97M-V in C-PCM": 67.3}, "energy_without_thermal_terms_by_ωB97M-V_kJ_per_mol": -1.3, "note": "By ωB97M-V, with the thermal terms, it lies under a neighbouring minimum, and so is no barrier from that side.", "centre": "Si2", "centre's_charge": 1.91, "centre's_neighbours": [{"atoms": "Si2–O5", "group": "OH₂, which leaves", "length_ang": 1.852, "bond_order": 0.43, "charge": -0.76, "hydrogen_bonds_accepted": 0}, {"atoms": "Si2–O1", "group": "OH", "length_ang": 1.684, "bond_order": 0.68, "charge": -0.9, "hydrogen_bonds_accepted": 1, "angle_from_the_leaving_atom": 86}, {"atoms": "Si2–O3", "group": "OH", "length_ang": 1.672, "bond_order": 0.71, "charge": -0.92, "hydrogen_bonds_accepted": 0, "angle_from_the_leaving_atom": 86}, {"atoms": "Si2–O4", "group": "OH", "length_ang": 1.661, "bond_order": 0.72, "charge": -0.93, "hydrogen_bonds_accepted": 1, "angle_from_the_leaving_atom": 94}, {"atoms": "Si2–F6", "group": "F", "length_ang": 1.722, "bond_order": 0.49, "charge": -0.66, "hydrogen_bonds_accepted": 0, "angle_from_the_leaving_atom": 175}], "other_changing_bonds": [{"atoms": "O5–H15", "length_ang": 1.067, "bond_order": 0.58}, {"atoms": "O9–H15", "length_ang": 1.429, "bond_order": 0.26}, {"atoms": "O9–H21", "length_ang": 1.203, "bond_order": 0.44}, {"atoms": "O11–H21", "length_ang": 1.221, "bond_order": 0.43}]}, {"point": "intermediate 2", "what": "an adduct", "molecules": "SiH₅O₄F + OH⁻ + 5 H₂O", "free_energy_at_25_C_kJ_per_mol": {"ωB97M-V": 87.7, "PBE0-D3(BJ)": 77.6, "r²SCAN-D4": 68.0, "LC-ωPBE-D3(BJ)": 93.1, "ωB97M-V in C-PCM": 69.7}, "energy_without_thermal_terms_by_ωB97M-V_kJ_per_mol": -7.0, "centre": "Si2", "centre's_charge": 1.91, "centre's_neighbours": [{"atoms": "Si2–O5", "group": "OH₂, which leaves", "length_ang": 1.896, "bond_order": 0.4, "charge": -0.73, "hydrogen_bonds_accepted": 0}, {"atoms": "Si2–O1", "group": "OH", "length_ang": 1.682, "bond_order": 0.68, "charge": -0.9, "hydrogen_bonds_accepted": 1, "angle_from_the_leaving_atom": 85}, {"atoms": "Si2–O3", "group": "OH", "length_ang": 1.67, "bond_order": 0.71, "charge": -0.92, "hydrogen_bonds_accepted": 0, "angle_from_the_leaving_atom": 85}, {"atoms": "Si2–O4", "group": "OH", "length_ang": 1.648, "bond_order": 0.74, "charge": -0.94, "hydrogen_bonds_accepted": 1, "angle_from_the_leaving_atom": 93}, {"atoms": "Si2–F6", "group": "F", "length_ang": 1.713, "bond_order": 0.5, "charge": -0.65, "hydrogen_bonds_accepted": 0, "angle_from_the_leaving_atom": 174}]}, {"point": "saddle 4", "what": "Between the two ends of its descents, H25 moves from O4 to O11.", "unstable_mode_per_cm": "795i", "that_mode_mostly_changes": ["O11–H25", "O4–H25"], "free_energy_at_25_C_kJ_per_mol": {"ωB97M-V": 87.1, "PBE0-D3(BJ)": 77.3, "r²SCAN-D4": 66.6, "LC-ωPBE-D3(BJ)": 92.9, "ωB97M-V in C-PCM": 70.5}, "energy_without_thermal_terms_by_ωB97M-V_kJ_per_mol": -0.9, "note": "By ωB97M-V, with the thermal terms, it lies under a neighbouring minimum, and so is no barrier from that side.", "centre": "Si2", "centre's_charge": 1.89, "centre's_neighbours": [{"atoms": "Si2–O5", "group": "OH₂, which leaves", "length_ang": 1.956, "bond_order": 0.35, "charge": -0.73, "hydrogen_bonds_accepted": 0}, {"atoms": "Si2–O1", "group": "OH", "length_ang": 1.687, "bond_order": 0.67, "charge": -0.9, "hydrogen_bonds_accepted": 1, "angle_from_the_leaving_atom": 84}, {"atoms": "Si2–O3", "group": "OH", "length_ang": 1.675, "bond_order": 0.7, "charge": -0.93, "hydrogen_bonds_accepted": 0, "angle_from_the_leaving_atom": 83}, {"atoms": "Si2–O4", "group": "OH", "length_ang": 1.62, "bond_order": 0.83, "charge": -1.01, "hydrogen_bonds_accepted": 1, "angle_from_the_leaving_atom": 93}, {"atoms": "Si2–F6", "group": "F", "length_ang": 1.721, "bond_order": 0.5, "charge": -0.66, "hydrogen_bonds_accepted": 0, "angle_from_the_leaving_atom": 170}], "other_changing_bonds": [{"atoms": "O4–H25", "length_ang": 1.197, "bond_order": 0.43}, {"atoms": "O11–H25", "length_ang": 1.227, "bond_order": 0.42}]}, {"point": "intermediate 3", "what": "an adduct", "molecules": "SiH₄O₄F⁻ + 6 H₂O", "free_energy_at_25_C_kJ_per_mol": {"ωB97M-V": 79.0, "PBE0-D3(BJ)": 75.5, "r²SCAN-D4": 66.9, "LC-ωPBE-D3(BJ)": 85.9, "ωB97M-V in C-PCM": 67.8}, "energy_without_thermal_terms_by_ωB97M-V_kJ_per_mol": -8.6, "centre": "Si2", "centre's_charge": 1.88, "centre's_neighbours": [{"atoms": "Si2–O5", "group": "OH₂, which leaves", "length_ang": 2.021, "bond_order": 0.32, "charge": -0.72, "hydrogen_bonds_accepted": 0}, {"atoms": "Si2–O1", "group": "OH", "length_ang": 1.687, "bond_order": 0.67, "charge": -0.9, "hydrogen_bonds_accepted": 1, "angle_from_the_leaving_atom": 82}, {"atoms": "Si2–O3", "group": "OH", "length_ang": 1.676, "bond_order": 0.7, "charge": -0.93, "hydrogen_bonds_accepted": 0, "angle_from_the_leaving_atom": 82}, {"atoms": "Si2–O4", "group": "O", "length_ang": 1.606, "bond_order": 0.87, "charge": -1.03, "hydrogen_bonds_accepted": 3, "angle_from_the_leaving_atom": 92}, {"atoms": "Si2–F6", "group": "F", "length_ang": 1.718, "bond_order": 0.5, "charge": -0.65, "hydrogen_bonds_accepted": 0, "angle_from_the_leaving_atom": 169}]}, {"point": "saddle 5", "what": "Between the two ends of its descents, Si2–O5 breaks.", "unstable_mode_per_cm": "117i", "that_mode_mostly_changes": ["Si2–O5"], "free_energy_at_25_C_kJ_per_mol": {"ωB97M-V": 86.1, "PBE0-D3(BJ)": 82.2, "r²SCAN-D4": 74.8, "LC-ωPBE-D3(BJ)": 96.6, "ωB97M-V in C-PCM": 72.7}, "energy_without_thermal_terms_by_ωB97M-V_kJ_per_mol": -7.9, "centre": "Si2", "centre's_charge": 1.88, "centre's_neighbours": [{"atoms": "Si2–O5", "group": "OH₂, which leaves", "length_ang": 2.168, "bond_order": 0.25, "charge": -0.75, "hydrogen_bonds_accepted": 0}, {"atoms": "Si2–O1", "group": "OH", "length_ang": 1.684, "bond_order": 0.66, "charge": -0.9, "hydrogen_bonds_accepted": 1, "angle_from_the_leaving_atom": 80}, {"atoms": "Si2–O3", "group": "OH", "length_ang": 1.673, "bond_order": 0.7, "charge": -0.93, "hydrogen_bonds_accepted": 0, "angle_from_the_leaving_atom": 79}, {"atoms": "Si2–O4", "group": "O", "length_ang": 1.591, "bond_order": 0.94, "charge": -1.08, "hydrogen_bonds_accepted": 2, "angle_from_the_leaving_atom": 91}, {"atoms": "Si2–F6", "group": "F", "length_ang": 1.704, "bond_order": 0.51, "charge": -0.65, "hydrogen_bonds_accepted": 0, "angle_from_the_leaving_atom": 168}]}, "the products' complex"], "barrier_at_25_C_kJ_per_mol": {"ωB97M-V": 87.7, "PBE0-D3(BJ)": 82.2, "r²SCAN-D4": 74.8, "LC-ωPBE-D3(BJ)": 96.6, "ωB97M-V in C-PCM": 72.7}}, "net_reaction": {"about": "That bond's reaction with the neutral reagent, between separate molecules in the continuum with no explicit water, each at 1 mol/L but for water, which is pure. Against eight measured equilibria, ωB97M-V's net reactions are 28 kJ/mol (109%) too favourable for the four in which HF replaces a borate's OH, and 6 (47%) off on average for the rest. Against the NBS tables (Wagman et al., J. Phys. Chem. Ref. Data 11, Suppl. 2, 1982), ωB97M-V in SMD hydrates a lone HF 14 kJ/mol (43%) too weakly, and a water 4 kJ/mol (16%) too strongly, which by itself makes the side with HF too high.", "smiles": "F + O[Si](O)(O)O >> O + O[Si](O)(O)F", "free_energy_at_25_C_kJ_per_mol": {"ωB97M-V": -34.2, "PBE0-D3(BJ)": -32.8, "r²SCAN-D4": -36.2, "LC-ωPBE-D3(BJ)": -33.0, "CCSD(T)": -35.1, "ωB97M-V in C-PCM": -31.8}, "energy_without_thermal_terms_by_ωB97M-V_kJ_per_mol": -40.0}, "other_saddles_or_held_points": {"about": "These are the structures' own B3LYP-D4 energies, with no thermal terms, above the reactants' complex. None is on the paths above.", "list": [{"between": ["the products' complex", "intermediate 2"], "is_a_saddle": true, "energy_kJ_per_mol": 82.6, "changing_bonds_ang": ["Si–O 2.03", "O–H 1.17", "O–H 1.26"]}]}, "starts_in_the_search": 8869, "series": ["Si–OH, with OH or OSiH₃ on the centre, in which what changes is the number of OSiH₃ groups on the centre", "Si–OH, with OH or F on the centre, in which what changes is the number of F groups on the centre", "Si(OH)₃ bound to a precursor's leftover group, in which what changes is the group that leaves", "Si–OH, with OH or CH₃ on the centre, in which what changes is the number of CH₃ groups on the centre", "Si(OH)₃–OH with each etchant"], "structures_ang": {"the separate cluster": ["O -0.570 -1.533 0.011", "Si 0.000 -0.001 0.001", "O -1.111 1.107 -0.460", "O 1.263 -0.134 -1.029", "O 0.416 0.558 1.480", "H -1.345 -1.737 0.555", "H -1.536 1.007 -1.324", "H 1.793 0.654 -1.218", "H 1.091 0.079 1.984"], "the reactants' complex": ["O -1.597 1.420 -0.232", "Si -1.867 0.096 0.689", "O -1.207 -1.228 -0.026", "O -1.315 0.270 2.212", "O -3.481 -0.129 0.880", "F 0.658 2.472 -0.046", "O -1.766 1.125 -2.977", "O 0.596 -2.760 1.354", "O 1.158 1.296 2.253", "O 2.560 -0.887 1.225", "O 0.082 -0.862 -2.302", "O 2.106 0.561 -1.144", "H -0.682 1.875 -0.167", "H -0.735 -1.113 -0.908", "H 1.731 0.544 1.982", "H -3.980 -0.512 0.144", "H -1.776 1.323 -2.010", "H -1.416 1.926 -3.394", "H -0.102 -2.260 0.863", "H 0.756 -3.555 0.823", "H 1.042 1.825 1.420", "H -0.498 -0.178 -2.708", "H 1.919 -1.642 1.286", "H 3.410 -1.227 1.541", "H -0.387 0.630 2.310", "H 0.856 -0.352 -1.944", "H 2.349 0.024 -0.359", "H 1.589 1.320 -0.765"], "saddle 1": ["O 0.062 2.948 0.735", "Si 0.845 1.594 0.097", "O -0.317 1.233 -0.990", "O 0.943 0.684 1.489", "O 2.246 2.309 -0.415", "F 1.922 -0.184 -0.705", "O 1.295 -2.551 0.415", "O -0.923 -1.129 -2.180", "O -1.664 -0.177 2.119", "O -1.514 -2.208 0.316", "O 1.728 -1.470 -2.966", "O -2.575 2.355 1.329", "H 0.538 3.428 1.426", "H -0.398 0.345 -1.419", "H 1.453 -0.133 1.380", "H 2.856 1.654 -0.791", "H 0.315 -2.526 0.416", "H 1.550 -1.714 -0.036", "H -1.134 -1.627 -1.359", "H -0.051 -1.457 -2.491", "H -0.720 0.079 2.029", "H -2.137 0.648 1.863", "H -2.174 -2.891 0.507", "H -1.676 -1.476 0.968", "H 1.892 -0.963 -2.126", "H 2.163 -2.325 -2.834", "H -1.653 2.659 1.144", "H -2.872 2.895 2.076"], "intermediate 1": ["O -1.677 0.234 0.219", "Si -1.096 1.586 -0.647", "O -0.165 2.716 0.211", "O -1.611 1.790 -2.235", "O 0.328 0.743 -1.168", "F -2.531 2.460 -0.160", "O 0.000 -0.935 2.104", "O -2.140 -2.260 -0.864", "O 0.459 -1.864 -1.829", "O 2.816 0.539 0.310", "O 1.926 -2.120 0.429", "O 1.220 1.564 2.387", "H -2.512 0.427 0.672", "H -0.707 3.406 0.622", "H 0.394 -0.884 -1.663", "H 1.121 0.784 -0.600", "H -0.612 -0.576 1.422", "H 0.677 -1.426 1.589", "H -2.829 -2.174 -1.540", "H -2.025 -1.349 -0.501", "H 1.422 -2.161 -0.429", "H -0.440 -2.181 -1.594", "H 2.414 0.925 1.119", "H 2.647 -0.424 0.392", "H -0.972 1.430 -2.867", "H 2.380 -2.971 0.523", "H 0.728 2.039 1.682", "H 0.785 0.679 2.416"], "saddle 2": ["O 0.663 1.507 -1.166", "Si -0.909 0.998 -1.156", "O -1.810 1.088 -2.544", "O -1.451 0.107 0.126", "O -0.237 -0.837 -1.971", "F -1.500 2.441 -0.574", "O 0.320 0.333 2.393", "O 1.696 -1.707 1.047", "O -3.587 0.836 1.689", "O 2.526 -0.471 -1.240", "O -0.580 -2.307 -0.025", "O 1.502 2.638 1.282", "H 1.382 0.833 -1.235", "H -1.678 0.335 -3.137", "H -0.361 -1.600 -1.233", "H 0.711 -0.846 -2.190", "H 0.897 -0.390 2.057", "H -0.401 0.355 1.731", "H 0.831 -2.091 0.679", "H 2.173 -2.444 1.456", "H -2.814 0.596 1.125", "H -3.250 1.521 2.285", "H 2.366 -0.946 -0.384", "H 3.461 -0.219 -1.239", "H -1.240 -0.887 0.152", "H -1.102 -3.117 -0.097", "H 1.243 2.394 0.368", "H 1.149 1.880 1.800"], "the products' complex": ["O 2.148 1.517 -0.333", "Si 0.550 1.873 -0.296", "O 0.071 2.047 -1.850", "O -0.340 0.898 0.589", "O -2.270 0.842 -2.448", "F 0.470 3.384 0.332", "O 0.552 0.341 3.028", "O 2.369 -2.381 0.449", "O -1.199 -1.707 -2.557", "O 2.995 -0.003 1.737", "O -0.239 -1.658 0.013", "O -2.970 0.973 0.244", "H 2.508 0.993 0.434", "H -0.799 1.633 -2.107", "H -2.665 0.863 -1.544", "H -1.954 -0.088 -2.550", "H 0.474 1.133 3.580", "H 0.159 0.596 2.142", "H 1.424 -2.158 0.253", "H 2.799 -2.435 -0.418", "H -0.867 -1.759 -1.625", "H -1.845 -2.424 -2.635", "H 2.207 0.108 2.321", "H 2.854 -0.883 1.312", "H -0.290 -0.678 0.253", "H -0.825 -2.111 0.637", "H -3.331 0.148 0.599", "H -1.988 0.938 0.441"], "saddle 3": ["O 0.269 2.602 -0.313", "Si -0.787 1.511 -1.043", "O -1.044 1.488 -2.695", "O -1.504 0.352 -0.093", "O 0.707 0.478 -1.400", "F -2.104 2.591 -0.792", "O -0.747 0.120 2.610", "O 0.636 -2.155 1.695", "O 0.314 -1.736 -2.470", "O 2.294 -0.236 0.614", "O -0.879 -2.224 -0.428", "O 1.375 1.883 2.170", "H -0.181 3.416 -0.044", "H -1.839 1.972 -2.960", "H 0.546 -0.434 -1.931", "H 1.304 0.241 -0.627", "H -1.110 0.298 1.713", "H -0.267 -0.727 2.482", "H 0.038 -2.307 0.896", "H 0.879 -3.028 2.033", "H -0.321 -2.062 -1.502", "H -0.305 -1.664 -3.212", "H 2.136 0.508 1.240", "H 1.805 -0.992 1.018", "H -1.253 -0.609 -0.222", "H -1.632 -2.823 -0.529", "H 1.039 2.229 1.314", "H 0.634 1.308 2.475"], "intermediate 2": ["O 0.052 2.649 -0.152", "Si -0.902 1.544 -0.988", "O -1.050 1.602 -2.650", "O -1.531 0.266 -0.159", "O 0.734 0.651 -1.342", "F -2.300 2.504 -0.747", "O -0.914 -0.077 2.554", "O 0.638 -2.191 1.556", "O 0.435 -1.565 -2.698", "O 2.210 -0.131 0.688", "O -0.794 -2.176 -0.557", "O 1.110 1.833 2.330", "H -0.457 3.417 0.146", "H -1.868 2.028 -2.943", "H 0.667 -0.164 -1.937", "H 1.296 0.369 -0.549", "H -1.236 0.131 1.647", "H -0.377 -0.887 2.408", "H 0.050 -2.293 0.716", "H 0.917 -3.079 1.819", "H -0.072 -1.937 -1.880", "H 1.258 -2.072 -2.755", "H 1.989 0.561 1.354", "H 1.744 -0.938 1.022", "H -1.219 -0.694 -0.340", "H -1.562 -2.764 -0.593", "H 0.788 2.218 1.486", "H 0.394 1.195 2.562"], "saddle 4": ["O 0.036 2.668 -0.159", "Si -0.925 1.527 -0.948", "O -1.066 1.561 -2.617", "O -1.472 0.251 -0.112", "O 0.791 0.678 -1.345", "F -2.326 2.503 -0.738", "O -0.924 -0.060 2.520", "O 0.664 -2.235 1.552", "O 0.469 -1.584 -2.727", "O 2.242 -0.130 0.731", "O -0.894 -2.061 -0.552", "O 1.087 1.850 2.314", "H -0.481 3.435 0.126", "H -1.890 1.975 -2.911", "H 0.721 -0.128 -1.933", "H 1.334 0.383 -0.551", "H -1.185 0.115 1.575", "H -0.390 -0.876 2.445", "H 0.056 -2.297 0.750", "H 0.955 -3.137 1.750", "H -0.071 -1.913 -1.941", "H 1.273 -2.125 -2.736", "H 1.986 0.566 1.382", "H 1.773 -0.939 1.047", "H -1.193 -0.888 -0.352", "H -1.710 -2.581 -0.577", "H 0.770 2.232 1.466", "H 0.371 1.210 2.542"], "intermediate 3": ["O 0.621 2.389 0.052", "Si -0.467 1.311 -0.657", "O -0.846 1.489 -2.280", "O -0.821 -0.053 0.113", "O 1.229 0.531 -1.432", "F -1.819 2.242 -0.153", "O -0.617 -0.115 2.732", "O -3.269 -1.024 -0.120", "O 0.729 -1.821 -2.706", "O 2.699 -0.710 0.480", "O 0.453 -2.280 -0.042", "O 1.809 1.167 2.319", "H 0.170 3.130 0.481", "H -1.702 1.921 -2.414", "H 1.028 -0.248 -2.015", "H 1.836 0.158 -0.735", "H -1.303 0.453 3.113", "H -0.754 -0.064 1.734", "H -2.355 -0.617 -0.031", "H -3.878 -0.326 0.159", "H -0.128 -1.854 -3.159", "H 0.560 -2.193 -1.805", "H 2.455 -0.122 1.236", "H 2.017 -1.417 0.478", "H -0.081 -1.410 0.034", "H -0.044 -2.952 0.446", "H 1.496 1.692 1.550", "H 0.982 0.722 2.624"], "saddle 5": ["O 0.218 2.689 -0.330", "Si -0.903 1.586 -0.931", "O -1.035 1.468 -2.594", "O -1.382 0.390 0.003", "O 0.932 0.532 -1.402", "F -2.212 2.665 -0.776", "O -0.759 0.165 2.555", "O 0.614 -2.253 1.751", "O 0.320 -1.844 -2.673", "O 2.362 -0.318 0.772", "O -1.061 -2.095 -0.369", "O 1.351 1.904 2.127", "H -0.191 3.537 -0.103", "H -1.821 1.917 -2.936", "H 0.739 -0.284 -1.925", "H 1.438 0.215 -0.609", "H -1.025 0.288 1.591", "H -0.302 -0.698 2.548", "H -0.015 -2.346 0.987", "H 0.850 -3.153 2.019", "H -0.264 -2.063 -1.902", "H -0.285 -1.702 -3.416", "H 2.138 0.459 1.335", "H 1.824 -1.053 1.144", "H -1.224 -1.077 -0.244", "H -1.930 -2.519 -0.322", "H 1.019 2.258 1.272", "H 0.603 1.332 2.429"]}, "run_times": ["search by a learned potential (OrbMol-v2) plus a model of solvation (28 atoms): 924 s on 32 vCPUs (AMD EPYC).", "convergence of saddles, with the descents to their ends, by B3LYP-D4 in C-PCM water, in PySCF, 6 runs (28 atoms): 509 to 740 s each on 8 vCPUs (AMD EPYC).", "relaxation of the lowest candidates by B3LYP-D4 in C-PCM water, in PySCF, 6 runs (28 atoms): 80 to 476 s each on 8 vCPUs (AMD EPYC, Intel Xeon).", "vibrations by B3LYP-D4 in C-PCM water, in PySCF, 11 runs (19 to 28 atoms): 385 to 1,038 s each on 16 vCPUs (AMD EPYC, Intel Xeon).", "def2-TZVPD single points in PySCF, in four functionals in SMD water, and in ωB97M-V also in C-PCM and a vacuum, 16 runs (2 to 28 atoms): 11 to 1,334 s each on 4 vCPUs (AMD EPYC, Intel Xeon).", "search by a learned potential (OrbMol-v2) plus a model of solvation, 4 runs (2 to 9 atoms): 10 to 208 s each on 4 vCPUs (AMD EPYC).", "relaxation of the lowest candidates by B3LYP-D4 in C-PCM water, in PySCF, 5 runs (2 to 19 atoms): 12 to 289 s each on 4 vCPUs (AMD EPYC).", "vibrations by B3LYP-D4 in C-PCM water, in PySCF, 4 runs (2 to 9 atoms): 7 to 67 s each on 4 vCPUs (AMD EPYC).", "search by a learned potential (OrbMol-v2) plus a model of solvation (19 atoms): 645 s on 16 vCPUs (AMD EPYC)."]}